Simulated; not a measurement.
{"material": "amorphous SiO₂/largely crystalline HfO₂ with an oxide layer of 50% Bi and 50% Sc, at 3.6×10¹⁴ cations/cm²", "family": "thinner and thicker dipole layers between amorphous silica and largely crystalline hafnia", "design": {"dopant": "Sc", "codopant": "Bi", "share": 50, "cations": 4}, "added_cations_1e14_per_cm2": {"Bi": 1.81, "Sc": 1.81}, "method": "Learned potentials made this structure. NEP89 quenched the two films, and PET-MAD relaxed them, and then, with every mass set to 25 u, melted the middle of the stack at 5000 K, held it at 3200 K for 4.5 ps, cooled it to 1400 K in 9 ps and then to 100 K, and relaxed it. r²SCAN at 500 eV (PAW, Γ point, dipole correction) then relaxed it for up to 12 steps, towards 0.12 eV/Å. Atoms tagged 0 stayed where the potentials put them, and those tagged 2 moved as one body. The undoped stacks' and crystalline oxides' values were calculated beforehand in the DFT code, with the same PAW files. A threshold shift is the vacuum step of a blank, which is the same stack with a layer of HfO₂, less this stack's. The blank's layer has as many cations as this one. What HSE06 adds to the blank is taken from a blank with eight. No cell was tested for whether bonds still join the silica to the hafnia.", "check_against_measurements": "At this dose the method failed its check. With La, Al and Y, mean shifts from the blank were 0.165 V off, where predicting no shift gives 0.166, though the three came out in the measured order. From the stack with no layer, which wasn't the check's zero, they were 0.05 V off. The measured values were interpolated or scaled from other doses, and the other elements and quantities are unchecked at this one. No measured shift was compared for Bi. Measured with Sc alone, in other stacks: −0.05 V for a whole film of its oxide, with fixed charge taken out (Adachi et al., ECS Transactions 11(4), 157, 2007).", "limits": "There is no silicon channel, gate metal or fixed charge, and the layer was put at the interface by hand. The potentials have no explicit long-range electrostatics. PET-MAD's energies favour large dipoles more than r²SCAN's do, so it probably exaggerates differences between layers. The slab's free faces can set its gap. The melt's height is fixed by an assumed volume for each oxide, which the added thickness mostly repeats.", "note": "This is one small glass. Its step scatters from glass to glass by 0.6 to 1.2 V, depending on the layer, so only the mean of many is a prediction. A state's shares are as the DFT code divides it among the atoms, and another division would give other shares.", "zero_of_the_shifts": "The blank only adds HfO₂ to HfO₂, which should shift nothing, yet its vacuum step lies 0.21 ± 0.05 V from that of the stack with no layer, for an unknown cause. So the zero of these shifts is unsure by about that much, and those from the blank were mostly more negative than the measured ones.", "threshold_shift_of_all_cells_V": {"mean": -0.332, "standard_error": 0.062, "cells": 126, "mean_from_the_stack_with_no_layer": -0.119}, "r2SCAN": {"vacuum_step_hafnia_less_silica_eV": -0.148, "slab_gap_eV": 2.718, "highest_filled_state_shares": {"O": 0.96, "Si": 0.0, "Hf": 0.04, "Sc": 0.0, "Bi": 0.0}, "lowest_empty_state_shares": {"O": 0.42, "Si": 0.02, "Hf": 0.02, "Sc": 0.0, "Bi": 0.53}, "threshold_shift_V": -0.851, "largest_force_left_eV_per_angstrom": 0.1, "dopants": {"Bi": {"effective_coordination_number": 2.97, "oxygen_bond_angstrom": 2.141, "share_of_its_oxygens_on_Si": 0.43, "share_of_its_oxygens_on_Hf": 0.71}, "Sc": {"effective_coordination_number": 4.31, "oxygen_bond_angstrom": 2.04, "share_of_its_oxygens_on_Si": 0.7, "share_of_its_oxygens_on_Hf": 0.6}}, "Si_O_Si_bridges": 40, "oxygens_on_one_Si": 16, "O_O_bonds": 0}, "structure_from_the_learned_potentials": {"cell_angstrom": [10.5, 10.5, 28.0], "elements": "O O Si O O O O Si Si O O Si O O O Si O O Si Si Si O O Si O O O Si O O Si Si O O O O O Si Si O O O Si Si O O Si O O Si O O O O O O O O O Si O Si Si O O O O Si Si O O Si O Hf O Hf O Hf Hf O O Hf Hf O O O O Hf O O O O O O O Hf O Hf O Hf O Hf O O Hf O O Hf O O O Hf O Hf O O O O O Hf O O O Hf O O O O Hf Hf O Hf Hf Hf O O O Hf O O O O O Hf Sc Bi O Sc O Bi O O O O", "tags": "0111010001010011100100100000110011000100101011101110101000011010111101111122111211212222112221121111121221112222222211111211121212211212222112221111111111", "positions_angstrom": [[2.293, 9.936, 7.31], [8.145, 2.959, 11.833], [5.96, 7.297, 12.11], [3.201, 4.592, 11.289], [10.026, 10.475, 7.515], [7.093, 8.548, 12.016], [7.614, 9.796, 6.206], [3.198, 8.731, 6.716], [0.568, 2.601, 8.783], [3.985, 2.397, 12.492], [9.346, 1.275, 5.418], [3.851, 1.366, 11.214], [1.461, 1.271, 8.791], [9.196, 4.045, 5.55], [3.601, 4.4, 14.119], [7.089, 6.297, 9.673], [9.635, 1.108, 13.955], [6.15, 9.936, 8.362], [1.002, 10.329, 8.21], [8.221, 8.446, 16.006], [3.392, 6.002, 7.592], [3.493, 7.612, 7.869], [6.472, 6.141, 13.075], [0.441, 7.893, 5.916], [5.853, 1.203, 6.4], [0.282, 7.858, 7.557], [1.754, 5.787, 7.658], [6.083, 5.442, 6.858], [7.959, 7.698, 9.691], [5.183, 0.507, 10.787], [0.398, 6.431, 8.368], [9.341, 2.633, 6.339], [5.836, 6.614, 10.667], [3.622, 2.398, 9.963], [2.081, 8.043, 5.644], [0.166, 2.857, 7.241], [4.703, 9.292, 6.234], [3.098, 3.921, 9.773], [6.062, 10.117, 6.746], [10.09, 9.16, 5.334], [1.503, 3.371, 12.99], [6.029, 2.026, 8.861], [3.844, 0.583, 15.641], [9.2, 10.286, 6.11], [0.941, 9.421, 9.542], [1.545, 3.776, 9.349], [0.555, 8.292, 10.624], [9.614, 5.577, 7.772], [9.637, 8.919, 11.249], [3.108, 3.749, 12.703], [9.762, 2.862, 9.77], [6.267, 6.156, 8.3], [4.727, 8.17, 12.694], [4.55, 5.86, 6.391], [1.619, 8.191, 11.779], [10.116, 6.56, 5.404], [7.469, 5.895, 6.084], [5.995, 3.833, 6.861], [8.076, 2.392, 7.319], [6.268, 0.534, 9.576], [6.827, 0.872, 13.444], [9.087, 5.544, 6.195], [8.98, 3.89, 10.836], [3.85, 4.76, 8.562], [9.71, 3.752, 14.327], [0.779, 5.798, 13.967], [7.931, 4.46, 16.965], [0.233, 4.487, 13.275], [6.465, 2.39, 7.343], [8.016, 5.017, 10.09], [0.375, 6.818, 9.918], [8.082, 8.934, 10.749], [7.921, 7.451, 17.26], [0.08, 0.279, 15.687], [4.696, 0.482, 20.656], [8.188, 1.744, 22.235], [2.917, 4.636, 19.008], [1.074, 5.322, 18.35], [6.504, 2.974, 16.715], [6.434, 2.895, 22.664], [8.12, 2.258, 15.783], [4.681, 9.054, 18.357], [9.934, 4.329, 21.133], [0.837, 9.162, 16.603], [4.696, 5.732, 20.651], [9.941, 0.453, 22.609], [1.185, 0.487, 20.652], [4.69, 6.991, 22.232], [4.253, 10.014, 16.77], [4.136, 10.302, 14.231], [9.944, 8.145, 22.662], [8.192, 8.46, 20.849], [4.693, 8.458, 20.844], [9.499, 8.007, 15.102], [9.86, 4.33, 18.902], [4.689, 1.744, 22.235], [1.837, 6.931, 17.392], [4.706, 5.424, 18.532], [10.065, 4.67, 11.795], [8.146, 0.203, 18.471], [4.721, 4.268, 16.853], [1.186, 1.744, 22.234], [10.144, 5.653, 16.68], [1.185, 3.211, 20.843], [1.188, 6.995, 22.229], [1.422, 3.918, 16.772], [10.214, 6.976, 18.885], [9.733, 3.581, 16.412], [6.445, 0.454, 22.607], [4.688, 3.206, 20.84], [2.938, 5.702, 22.594], [9.941, 9.581, 21.136], [8.184, 5.737, 20.652], [2.937, 4.325, 21.13], [8.186, 3.21, 20.844], [1.18, 5.735, 20.649], [1.211, 10.167, 13.847], [4.777, 1.899, 15.927], [10.325, 1.706, 16.957], [7.884, 2.429, 13.77], [2.352, 1.27, 15.713], [2.938, 8.142, 22.66], [6.464, 3.766, 14.611], [0.746, 7.103, 15.535], [8.664, 9.976, 16.567], [6.439, 5.702, 22.608], [6.523, 4.832, 18.999], [6.438, 8.143, 22.666], [2.8, 8.973, 13.193], [6.444, 9.577, 21.138], [8.196, 0.486, 20.654], [0.955, 8.531, 18.49], [8.471, 5.87, 18.386], [6.437, 4.329, 21.135], [9.912, 9.752, 19.025], [9.936, 2.896, 22.662], [2.938, 0.452, 22.603], [8.19, 6.992, 22.236], [2.937, 2.893, 22.66], [7.066, 1.793, 18.182], [2.717, 0.314, 11.661], [1.191, 8.461, 20.838], [9.935, 5.703, 22.604], [2.942, 9.577, 21.135], [3.068, 3.255, 15.963], [5.453, 5.556, 14.787], [7.662, 10.434, 10.255], [6.061, 9.685, 13.716], [2.413, 7.793, 14.632], [0.447, 0.802, 12.313], [6.875, 8.648, 15.133], [4.853, 7.214, 17.825], [2.828, 9.208, 19.044], [6.554, 9.592, 18.953]]}, "structure_after_r2SCAN": {"cell_angstrom": [10.5, 10.5, 28.0], "elements": "O O Si O O O O Si Si O O Si O O O Si O O Si Si Si O O Si O O O Si O O Si Si O O O O O Si Si O O O Si Si O O Si O O Si O O O O O O O O O Si O Si Si O O O O Si Si O O Si O Hf O Hf O Hf Hf O O Hf Hf O O O O Hf O O O O O O O Hf O Hf O Hf O Hf O O Hf O O Hf O O O Hf O Hf O O O O O Hf O O O Hf O O O O Hf Hf O Hf Hf Hf O O O Hf O O O O O Hf Sc Bi O Sc O Bi O O O O", "tags": "0111010001010011100100100000110011000100101011101110101000011010111101111122111211212222112221121111121221112222222211111211121212211212222112221111111111", "positions_angstrom": [[2.293, 9.936, 7.31], [8.106, 2.959, 11.762], [5.981, 7.308, 12.074], [3.226, 4.594, 11.262], [10.026, 10.475, 7.515], [7.109, 8.561, 11.964], [7.614, 9.796, 6.206], [3.198, 8.731, 6.716], [0.568, 2.601, 8.783], [4.006, 2.392, 12.453], [9.346, 1.275, 5.418], [3.863, 1.361, 11.184], [1.461, 1.271, 8.791], [9.196, 4.045, 5.55], [3.604, 4.398, 14.068], [7.102, 6.315, 9.659], [9.611, 1.089, 13.856], [6.15, 9.936, 8.362], [1.002, 10.329, 8.21], [8.228, 8.388, 15.83], [3.392, 6.002, 7.592], [3.493, 7.612, 7.869], [6.51, 6.138, 13.004], [0.441, 7.893, 5.916], [5.853, 1.203, 6.4], [0.282, 7.858, 7.557], [1.754, 5.787, 7.658], [6.083, 5.442, 6.858], [7.981, 7.713, 9.647], [5.202, 0.495, 10.781], [0.398, 6.431, 8.368], [9.341, 2.633, 6.339], [5.84, 6.651, 10.623], [3.633, 2.388, 9.929], [2.081, 8.043, 5.644], [0.166, 2.857, 7.241], [4.703, 9.292, 6.234], [3.106, 3.91, 9.765], [6.062, 10.117, 6.746], [10.09, 9.16, 5.334], [1.516, 3.337, 12.898], [6.029, 2.026, 8.861], [3.92, 0.607, 15.549], [9.2, 10.286, 6.11], [0.948, 9.409, 9.525], [1.549, 3.771, 9.346], [0.564, 8.285, 10.612], [9.614, 5.577, 7.772], [9.654, 8.924, 11.229], [3.123, 3.738, 12.666], [9.748, 2.857, 9.734], [6.267, 6.156, 8.3], [4.738, 8.176, 12.628], [4.55, 5.86, 6.391], [1.653, 8.169, 11.736], [10.116, 6.56, 5.404], [7.469, 5.895, 6.084], [5.995, 3.833, 6.861], [8.076, 2.392, 7.319], [6.283, 0.537, 9.573], [6.818, 0.901, 13.377], [9.087, 5.544, 6.195], [8.962, 3.886, 10.79], [3.85, 4.76, 8.562], [9.75, 3.724, 14.242], [0.829, 5.78, 13.837], [8.017, 4.479, 16.805], [0.257, 4.46, 13.191], [6.465, 2.39, 7.343], [8.02, 5.028, 10.048], [0.363, 6.812, 9.912], [8.106, 8.942, 10.714], [7.966, 7.395, 17.087], [-0.0, 0.197, 15.575], [4.775, 0.426, 20.474], [8.267, 1.688, 22.053], [2.996, 4.594, 18.83], [1.151, 5.287, 18.202], [6.558, 3.02, 16.687], [6.513, 2.839, 22.482], [8.132, 2.248, 15.711], [4.775, 9.051, 18.217], [10.013, 4.274, 20.951], [0.84, 9.099, 16.45], [4.774, 5.676, 20.469], [10.02, 0.397, 22.428], [1.264, 0.431, 20.47], [4.769, 6.935, 22.051], [4.345, 9.991, 16.622], [4.16, 10.345, 14.117], [10.023, 8.089, 22.48], [8.27, 8.404, 20.667], [4.772, 8.403, 20.662], [9.523, 7.99, 14.926], [9.922, 4.273, 18.7], [4.768, 1.688, 22.054], [1.919, 6.892, 17.249], [4.766, 5.436, 18.387], [10.068, 4.645, 11.725], [8.244, 0.222, 18.319], [4.763, 4.302, 16.703], [1.265, 1.688, 22.052], [10.221, 5.639, 16.532], [1.264, 3.155, 20.661], [1.266, 6.939, 22.047], [1.433, 3.849, 16.654], [10.288, 6.936, 18.738], [9.784, 3.536, 16.348], [6.524, 0.398, 22.425], [4.767, 3.15, 20.659], [3.017, 5.646, 22.413], [10.02, 9.526, 20.954], [8.263, 5.681, 20.47], [3.016, 4.269, 20.948], [8.265, 3.154, 20.663], [1.259, 5.679, 20.467], [1.21, 10.156, 13.772], [4.868, 1.901, 15.862], [10.288, 1.597, 16.883], [7.868, 2.458, 13.715], [2.442, 1.295, 15.627], [3.017, 8.086, 22.479], [6.493, 3.81, 14.547], [0.779, 7.082, 15.406], [8.648, 9.919, 16.396], [6.518, 5.646, 22.426], [6.564, 4.732, 18.79], [6.517, 8.088, 22.484], [2.83, 8.979, 13.137], [6.523, 9.521, 20.956], [8.275, 0.43, 20.472], [1.035, 8.497, 18.341], [8.551, 5.859, 18.232], [6.516, 4.273, 20.953], [9.984, 9.704, 18.846], [10.015, 2.84, 22.48], [3.017, 0.397, 22.421], [8.269, 6.936, 22.055], [3.016, 2.838, 22.478], [7.139, 1.815, 18.112], [2.721, 0.314, 11.598], [1.27, 8.406, 20.657], [10.014, 5.647, 22.423], [3.02, 9.522, 20.954], [3.126, 3.24, 15.894], [5.463, 5.594, 14.73], [7.693, 10.448, 10.223], [6.069, 9.707, 13.616], [2.477, 7.773, 14.546], [0.466, 0.829, 12.257], [6.874, 8.566, 14.97], [4.956, 7.215, 17.678], [2.907, 9.174, 18.867], [6.654, 9.584, 18.772]]}, "run_times": ["melt and quench of 2 cells with the learned potential PET-MAD, 64 runs (154 atoms): 2,175 to 4,203 s each on 4 vCPUs (AMD EPYC, Intel Xeon).", "r²SCAN relaxation, 128 runs (154 atoms): 75 to 1,168 s each on 16 vCPUs (AMD EPYC, Intel Xeon).", "HSE06 single point, 4 runs (154 atoms): 345 to 671 s each on 16 vCPUs (AMD EPYC, Intel Xeon)."]}